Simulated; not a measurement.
{"formula": "Rb3La2DySe6", "space_group": "C2/m", "property": "refractive index and optical absorption", "method": {"name": "r²SCAN+rVV10 by independent particles, moved to HSE06's gap, without excitons, local fields, phonons or spin–orbit coupling", "program": "our DFT code", "known_error": "We have no test with 4f electrons held in the core, and in our tests on 54 other crystals with direct gaps over 1.2 eV, it missed the refractive index measured below the gap by 3% on average."}, "notes": ["The 4f electrons of Dy are held in the core, so every transition from or to them is missing, and the real crystal can absorb light below these onsets. r²SCAN+rVV10 misplaces the f levels of La, so the transitions from or to them are unreliable.", "The onsets share the error of HSE06's gap. In our tests on six semiconductors with 4f electrons in the core, HSE06's gap was narrower than the measured one, mostly an edge of absorption, by 0.35 eV on average and by up to 0.6.", "Coordinates of k are in the reciprocal axes of the conventional cell.", "The remaining notes are on the crystal's structure and ground state.", "Dy is calculated as trivalent, with its 4f electrons held in the core, so their moment and levels are left out. Its PAW file is pslibrary's, regenerated with an added f projector that was set by agreement with VASP.", "The gap in r²SCAN+rVV10 is usually too narrow, but the 4f levels that are left out, above all Pr's and Tb's, can really lie inside a wide gap, and make the real one narrower still."], "structure": {"cell": {"a": 7.546, "b": 13.07, "c": 8.28, "beta": 107.71}, "sites": [["Rb", "2a", 0, 0, 0], ["Rb", "4g", 0, 0.3312, 0], ["La", "4h", 0, 0.1664, 0.5], ["Dy", "2d", 0, 0.5, 0.5], ["Se", "4i", 0.2467, 0, 0.7026], ["Se", "8j", 0.2278, 0.3395, 0.7019]], "relaxed_in": "r²SCAN+rVV10", "starting_structure": "a calculated one from the Alexandria database"}, "values": {"refractive_index_at_long_wavelengths": 2.24, "electronic_permittivity": 5.01, "refractive_index_at_589_nm": 2.38, "refractive_index_at_589_nm_by_polarisation": {"perpendicular to the ab plane": 2.28, "along b": 2.43, "along a": 2.43}, "birefringence_at_long_wavelengths": 0.114, "birefringence_at_589_nm": 0.155, "abbe_number": 11, "onset_of_direct_absorption_at_1_per_μm_eV": 3.34, "onset_above_band_gap_eV": 0.44, "onset_of_direct_absorption_at_10_per_μm_eV": 3.47, "direct_absorption_at_589_nm_per_μm": 0, "efficiency_of_an_ideal_solar_cell_0.5_μm_thick_by_direct_absorption_percent": 1.8}, "ground_state": {"method": "r²SCAN+rVV10", "program": "our DFT code", "energy_above_hull_meV_per_atom": 6, "magnetic_order_without_4f_moments": "none"}, "notes_on_the_results": {"notes": ["Every transition is moved up by 0.48 eV, which makes the least direct gap 3.21 eV, as in HSE06. The band gap in HSE06 is 2.91 eV, and without phonons nothing is absorbed between the two.", "The transition across r²SCAN+rVV10's least direct gap, at a point near k = (0.5, 0.39, −0.47), is forbidden or nearly so: its Kane energy 2|p|²/m is under 0.01 eV. The first transition at that point whose mean Kane energy is 1 eV or more lies 0.16 eV higher.", "The polarisations' onsets lie close together: their spread, from where one reaches 1 per μm to where all do, is 0.07 eV.", "Up to 10 eV, the mean ε₂, smoothed by 0.1 eV, has peaks of 6.0 at 4.0 eV, 5.9 at 4.5 eV and 7.5 at 6.9 eV.", "Sunlight (AM1.5G) offers 2.4 mA/cm² above the band gap of 2.91 eV, of which a film 500 nm thick on a mirror, with no reflection at its front, absorbs 0.8 by direct transitions. With only the radiative loss of a perfect absorber with that gap, a film's efficiency would be 1.8%."]}, "run_times": {"this_property": ["Our DFT code, HSE06 single point with band energies (12 atoms, 3×3×3 k-mesh, bands at 6 k-points): 4.4 min on 16 vCPUs (Intel Xeon).", "Our DFT code, r²SCAN+rVV10 single point with independent-particle optics (12 atoms, 45 k-points, 175 bands, k·p interpolation between the k-points): 2.9 min on 4 vCPUs (Intel Xeon).", "Our DFT code, r²SCAN+rVV10 single point with independent-particle optics (12 atoms, 45 k-points, 1 k-point for the optics, 57 empty bands): 57 s on 4 vCPUs (Intel Xeon).", "Together these used 85 vCPU-minutes."]}}